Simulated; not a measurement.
{"series": "A molecule breaks one of a surface atom's bonds (the proton's relay: none; the surface: Si₀.₅Ge₀.₅(100)-(2×1), with one H on each dimer atom; the site: 5; the bond: to *Ge (a back bond); the atom's end groups: H; the atom's bonds to the solid: 3)", "what_changes": "the etchant", "about": "These values are gathered from the members' own records, and the series may have further members that aren't given here. A pair of members is compared in the methods that have both. The methods disagree on it if two put it in opposite orders, each by more than any stated margin, and it's otherwise too close to tell if one is within that margin. Signs are counted likewise. A percentage is null where the mean size is within the margin. Agreement between methods doesn't show that they're right.", "quantities": [{"quantity": "the barrier from the lowest earlier minimum on the surface to the saddle, in eV", "methods_and_checks": [{"for": ["F₂", "HCl", "H₂O₂"], "about": "Plane-wave PAW DFT on slabs in VASP 6.6.1, with no zero-point terms. A learned potential proposed the structures, r²SCAN+rVV10 converged them, and any other method is a single point on those. Where 17 saddles from the same search were set against experiments, mostly for small molecules on silicon and metals, r²SCAN+rVV10's energy from the gas was off by 0.38 eV on average (70% of their mean size), and too low in 16. Against seven measured activation energies of eliminations from silanes, halodisilanes and germanes in the gas, r²SCAN+rVV10 with zero-point terms was off by 0.18 eV on average (8%), and missed our mark on the changes between like reactions (0.28 eV off, or about 100% of their mean size). On those molecules ωB97M-V (7%) and CCSD(T) (5%) met our marks. The highest step of one atom's removal didn't predict the measured activation energies of eight whole etches of Si and SiO₂, and missed our mark. Three of those, all by halogens or their atoms, had a stage for which no path to a stable product was found, and the other five were off by 0.8 eV on average (about 80%). These checks, and any counts of repeated searches, are from calculations in our DFT code, another code. The quickest 26 of 28 steps that were searched afresh in both codes had the same sort of outcome, though in one a search found only a part of the path. Their r²SCAN+rVV10 barriers and other energies differed by a mean 0.018 eV (under 2%), and by at most 0.05 eV but for two reaction energies (0.13 and 0.28 eV), whose searches probably found different products. The other 2 weren't compared. RPBE has no dispersion term, so can put a state that dispersion binds, as it does a large adsorbed molecule, far too high. The methods' agreement is therefore also counted without it."}, {"for": ["HF", "H₂O"], "about": "Plane-wave PAW DFT on slabs in VASP 6.6.1, with no zero-point terms. A learned potential proposed the structures, r²SCAN+rVV10 converged them, and any other method is a single point on those. Where 17 saddles from the same search were set against experiments, mostly for small molecules on silicon and metals, r²SCAN+rVV10's energy from the gas was off by 0.38 eV on average (70% of their mean size), and too low in 16. Against seven measured activation energies of eliminations from silanes, halodisilanes and germanes in the gas, r²SCAN+rVV10 with zero-point terms was off by 0.18 eV on average (8%), and missed our mark on the changes between like reactions (0.28 eV off, or about 100% of their mean size). On those molecules ωB97M-V (7%) and CCSD(T) (5%) met our marks. The highest step of one atom's removal didn't predict the measured activation energies of eight whole etches of Si and SiO₂, and missed our mark. Three of those, all by halogens or their atoms, had a stage for which no path to a stable product was found, and the other five were off by 0.8 eV on average (about 80%). These checks, and any counts of repeated searches, are from calculations in our DFT code, another code. The quickest 26 of 28 steps that were searched afresh in both codes had the same sort of outcome, though in one a search found only a part of the path. Their r²SCAN+rVV10 barriers and other energies differed by a mean 0.018 eV (under 2%), and by at most 0.05 eV but for two reaction energies (0.13 and 0.28 eV), whose searches probably found different products. The other 2 weren't compared. RPBE has no dispersion term, so can put a state that dispersion binds, as it does a large adsorbed molecule, far too high. The methods' agreement is therefore also counted without it. A value “on a cluster” is a hybrid's on the slab, corrected to the named method on a cluster that is cut from it, and so isn't independent of that hybrid's."}], "members": [{"member": "F₂", "note": "No path was found. A search for the etchant's first reaction there has a record of its own."}, {"member": "HCl", "note": "No path was found."}, {"member": "HF", "note": "Its own record lists a doubt.", "r²SCAN+rVV10": 1.75, "HSE06-D3(BJ)": 1.9, "rev-vdW-DF2": 1.64, "RPBE": 1.73, "ωB97M-V on a cluster": 1.94}, {"member": "H₂O", "note": "Its own record lists a doubt.", "r²SCAN+rVV10": 1.78, "HSE06-D3(BJ)": 1.9, "rev-vdW-DF2": 1.69, "RPBE": 1.81, "ωB97M-V on a cluster": 1.97}, {"member": "H₂O₂", "note": "No path was found. A search for the etchant's first reaction there has a record of its own."}], "agreement": {"margin": 0.03, "all methods but RPBE and ωB97M-V on a cluster": {"on_each_member's_sign": {"agree": 2, "disagree": 0}, "on_each_pair's_order": {"agree": 0, "disagree": 0, "too_close_to_tell": 1}}, "all methods": {"on_each_member's_sign": {"agree": 2, "disagree": 0}, "on_each_pair's_order": {"agree": 0, "disagree": 0, "too_close_to_tell": 1}}, "HSE06-D3(BJ) against r²SCAN+rVV10": {"on_each_member's_sign": {"agree": 2, "disagree": 0}, "on_each_pair's_order": {"agree": 0, "disagree": 0, "too_close_to_tell": 1}, "mean_difference": 0.135, "mean_absolute_difference_as_percent_of_the_mean_size": 7.6, "mean_absolute_difference_in_changes_between_members_as_percent_of_their_mean_size": 100.0}, "rev-vdW-DF2 against r²SCAN+rVV10": {"on_each_member's_sign": {"agree": 2, "disagree": 0}, "on_each_pair's_order": {"agree": 0, "disagree": 0, "too_close_to_tell": 1}, "mean_difference": -0.1, "mean_absolute_difference_as_percent_of_the_mean_size": 5.7, "mean_absolute_difference_in_changes_between_members_as_percent_of_their_mean_size": 66.7}, "RPBE against r²SCAN+rVV10": {"on_each_member's_sign": {"agree": 2, "disagree": 0}, "on_each_pair's_order": {"agree": 0, "disagree": 0, "too_close_to_tell": 1}, "mean_difference": 0.005, "mean_absolute_difference_as_percent_of_the_mean_size": 1.4, "mean_absolute_difference_in_changes_between_members_as_percent_of_their_mean_size": 166.7}, "ωB97M-V on a cluster against r²SCAN+rVV10": {"on_each_member's_sign": {"agree": 2, "disagree": 0}, "on_each_pair's_order": {"agree": 0, "disagree": 0, "too_close_to_tell": 1}, "mean_difference": 0.19, "mean_absolute_difference_as_percent_of_the_mean_size": 10.8, "mean_absolute_difference_in_changes_between_members_as_percent_of_their_mean_size": 0.0}}}, {"quantity": "the largest rise on the whole way from the reactants to the products, any desorption included, in eV", "methods_and_checks": [{"for": ["F₂", "HCl", "H₂O₂"], "about": "Plane-wave PAW DFT on slabs in VASP 6.6.1, with no zero-point terms. A learned potential proposed the structures, r²SCAN+rVV10 converged them, and any other method is a single point on those. Where 17 saddles from the same search were set against experiments, mostly for small molecules on silicon and metals, r²SCAN+rVV10's energy from the gas was off by 0.38 eV on average (70% of their mean size), and too low in 16. Against seven measured activation energies of eliminations from silanes, halodisilanes and germanes in the gas, r²SCAN+rVV10 with zero-point terms was off by 0.18 eV on average (8%), and missed our mark on the changes between like reactions (0.28 eV off, or about 100% of their mean size). On those molecules ωB97M-V (7%) and CCSD(T) (5%) met our marks. The highest step of one atom's removal didn't predict the measured activation energies of eight whole etches of Si and SiO₂, and missed our mark. Three of those, all by halogens or their atoms, had a stage for which no path to a stable product was found, and the other five were off by 0.8 eV on average (about 80%). These checks, and any counts of repeated searches, are from calculations in our DFT code, another code. The quickest 26 of 28 steps that were searched afresh in both codes had the same sort of outcome, though in one a search found only a part of the path. Their r²SCAN+rVV10 barriers and other energies differed by a mean 0.018 eV (under 2%), and by at most 0.05 eV but for two reaction energies (0.13 and 0.28 eV), whose searches probably found different products. The other 2 weren't compared. RPBE has no dispersion term, so can put a state that dispersion binds, as it does a large adsorbed molecule, far too high. The methods' agreement is therefore also counted without it."}, {"for": ["HF", "H₂O"], "about": "Plane-wave PAW DFT on slabs in VASP 6.6.1, with no zero-point terms. A learned potential proposed the structures, r²SCAN+rVV10 converged them, and any other method is a single point on those. Where 17 saddles from the same search were set against experiments, mostly for small molecules on silicon and metals, r²SCAN+rVV10's energy from the gas was off by 0.38 eV on average (70% of their mean size), and too low in 16. Against seven measured activation energies of eliminations from silanes, halodisilanes and germanes in the gas, r²SCAN+rVV10 with zero-point terms was off by 0.18 eV on average (8%), and missed our mark on the changes between like reactions (0.28 eV off, or about 100% of their mean size). On those molecules ωB97M-V (7%) and CCSD(T) (5%) met our marks. The highest step of one atom's removal didn't predict the measured activation energies of eight whole etches of Si and SiO₂, and missed our mark. Three of those, all by halogens or their atoms, had a stage for which no path to a stable product was found, and the other five were off by 0.8 eV on average (about 80%). These checks, and any counts of repeated searches, are from calculations in our DFT code, another code. The quickest 26 of 28 steps that were searched afresh in both codes had the same sort of outcome, though in one a search found only a part of the path. Their r²SCAN+rVV10 barriers and other energies differed by a mean 0.018 eV (under 2%), and by at most 0.05 eV but for two reaction energies (0.13 and 0.28 eV), whose searches probably found different products. The other 2 weren't compared. RPBE has no dispersion term, so can put a state that dispersion binds, as it does a large adsorbed molecule, far too high. The methods' agreement is therefore also counted without it. A value “on a cluster” is a hybrid's on the slab, corrected to the named method on a cluster that is cut from it, and so isn't independent of that hybrid's."}], "members": [{"member": "F₂", "note": "No path was found. A search for the etchant's first reaction there has a record of its own."}, {"member": "HCl", "note": "No path was found."}, {"member": "HF", "note": "Its own record lists a doubt.", "r²SCAN+rVV10": 1.75, "HSE06-D3(BJ)": 1.9, "rev-vdW-DF2": 1.64, "RPBE": 1.73, "ωB97M-V on a cluster": 1.94}, {"member": "H₂O", "note": "Its own record lists a doubt.", "r²SCAN+rVV10": 1.78, "HSE06-D3(BJ)": 1.9, "rev-vdW-DF2": 1.69, "RPBE": 1.88, "ωB97M-V on a cluster": 1.97}, {"member": "H₂O₂", "note": "No path was found. A search for the etchant's first reaction there has a record of its own."}], "agreement": {"margin": 0.03, "all methods but RPBE and ωB97M-V on a cluster": {"on_each_member's_sign": {"agree": 2, "disagree": 0}, "on_each_pair's_order": {"agree": 0, "disagree": 0, "too_close_to_tell": 1}}, "all methods": {"on_each_member's_sign": {"agree": 2, "disagree": 0}, "on_each_pair's_order": {"agree": 0, "disagree": 0, "too_close_to_tell": 1}}, "HSE06-D3(BJ) against r²SCAN+rVV10": {"on_each_member's_sign": {"agree": 2, "disagree": 0}, "on_each_pair's_order": {"agree": 0, "disagree": 0, "too_close_to_tell": 1}, "mean_difference": 0.135, "mean_absolute_difference_as_percent_of_the_mean_size": 7.6, "mean_absolute_difference_in_changes_between_members_as_percent_of_their_mean_size": 100.0}, "rev-vdW-DF2 against r²SCAN+rVV10": {"on_each_member's_sign": {"agree": 2, "disagree": 0}, "on_each_pair's_order": {"agree": 0, "disagree": 0, "too_close_to_tell": 1}, "mean_difference": -0.1, "mean_absolute_difference_as_percent_of_the_mean_size": 5.7, "mean_absolute_difference_in_changes_between_members_as_percent_of_their_mean_size": 66.7}, "RPBE against r²SCAN+rVV10": {"on_each_member's_sign": {"agree": 2, "disagree": 0}, "on_each_pair's_order": {"agree": 0, "disagree": 0, "too_close_to_tell": 1}, "mean_difference": 0.04, "mean_absolute_difference_as_percent_of_the_mean_size": 3.4, "mean_absolute_difference_in_changes_between_members_as_percent_of_their_mean_size": 400.0}, "ωB97M-V on a cluster against r²SCAN+rVV10": {"on_each_member's_sign": {"agree": 2, "disagree": 0}, "on_each_pair's_order": {"agree": 0, "disagree": 0, "too_close_to_tell": 1}, "mean_difference": 0.19, "mean_absolute_difference_as_percent_of_the_mean_size": 10.8, "mean_absolute_difference_in_changes_between_members_as_percent_of_their_mean_size": 0.0}}}, {"quantity": "the saddle's energy from the gas, in eV", "methods_and_checks": [{"for": ["F₂", "HCl", "H₂O₂"], "about": "Plane-wave PAW DFT on slabs in VASP 6.6.1, with no zero-point terms. A learned potential proposed the structures, r²SCAN+rVV10 converged them, and any other method is a single point on those. Where 17 saddles from the same search were set against experiments, mostly for small molecules on silicon and metals, r²SCAN+rVV10's energy from the gas was off by 0.38 eV on average (70% of their mean size), and too low in 16. Against seven measured activation energies of eliminations from silanes, halodisilanes and germanes in the gas, r²SCAN+rVV10 with zero-point terms was off by 0.18 eV on average (8%), and missed our mark on the changes between like reactions (0.28 eV off, or about 100% of their mean size). On those molecules ωB97M-V (7%) and CCSD(T) (5%) met our marks. The highest step of one atom's removal didn't predict the measured activation energies of eight whole etches of Si and SiO₂, and missed our mark. Three of those, all by halogens or their atoms, had a stage for which no path to a stable product was found, and the other five were off by 0.8 eV on average (about 80%). These checks, and any counts of repeated searches, are from calculations in our DFT code, another code. The quickest 26 of 28 steps that were searched afresh in both codes had the same sort of outcome, though in one a search found only a part of the path. Their r²SCAN+rVV10 barriers and other energies differed by a mean 0.018 eV (under 2%), and by at most 0.05 eV but for two reaction energies (0.13 and 0.28 eV), whose searches probably found different products. The other 2 weren't compared. RPBE has no dispersion term, so can put a state that dispersion binds, as it does a large adsorbed molecule, far too high. The methods' agreement is therefore also counted without it."}, {"for": ["HF", "H₂O"], "about": "Plane-wave PAW DFT on slabs in VASP 6.6.1, with no zero-point terms. A learned potential proposed the structures, r²SCAN+rVV10 converged them, and any other method is a single point on those. Where 17 saddles from the same search were set against experiments, mostly for small molecules on silicon and metals, r²SCAN+rVV10's energy from the gas was off by 0.38 eV on average (70% of their mean size), and too low in 16. Against seven measured activation energies of eliminations from silanes, halodisilanes and germanes in the gas, r²SCAN+rVV10 with zero-point terms was off by 0.18 eV on average (8%), and missed our mark on the changes between like reactions (0.28 eV off, or about 100% of their mean size). On those molecules ωB97M-V (7%) and CCSD(T) (5%) met our marks. The highest step of one atom's removal didn't predict the measured activation energies of eight whole etches of Si and SiO₂, and missed our mark. Three of those, all by halogens or their atoms, had a stage for which no path to a stable product was found, and the other five were off by 0.8 eV on average (about 80%). These checks, and any counts of repeated searches, are from calculations in our DFT code, another code. The quickest 26 of 28 steps that were searched afresh in both codes had the same sort of outcome, though in one a search found only a part of the path. Their r²SCAN+rVV10 barriers and other energies differed by a mean 0.018 eV (under 2%), and by at most 0.05 eV but for two reaction energies (0.13 and 0.28 eV), whose searches probably found different products. The other 2 weren't compared. RPBE has no dispersion term, so can put a state that dispersion binds, as it does a large adsorbed molecule, far too high. The methods' agreement is therefore also counted without it. A value “on a cluster” is a hybrid's on the slab, corrected to the named method on a cluster that is cut from it, and so isn't independent of that hybrid's."}], "members": [{"member": "F₂", "note": "No path was found. A search for the etchant's first reaction there has a record of its own."}, {"member": "HCl", "note": "No path was found."}, {"member": "HF", "note": "Its own record lists a doubt.", "r²SCAN+rVV10": 1.52, "HSE06-D3(BJ)": 1.71, "rev-vdW-DF2": 1.44, "RPBE": 1.75, "ωB97M-V on a cluster": 1.75}, {"member": "H₂O", "note": "Its own record lists a doubt.", "r²SCAN+rVV10": 1.52, "HSE06-D3(BJ)": 1.67, "rev-vdW-DF2": 1.47, "RPBE": 1.88, "ωB97M-V on a cluster": 1.72}, {"member": "H₂O₂", "note": "No path was found. A search for the etchant's first reaction there has a record of its own."}], "agreement": {"margin": 0.03, "all methods but RPBE and ωB97M-V on a cluster": {"on_each_member's_sign": {"agree": 2, "disagree": 0}, "on_each_pair's_order": {"agree": 0, "disagree": 0, "too_close_to_tell": 1}}, "all methods": {"on_each_member's_sign": {"agree": 2, "disagree": 0}, "on_each_pair's_order": {"agree": 0, "disagree": 1}}, "HSE06-D3(BJ) against r²SCAN+rVV10": {"on_each_member's_sign": {"agree": 2, "disagree": 0}, "on_each_pair's_order": {"agree": 0, "disagree": 0, "too_close_to_tell": 1}, "mean_difference": 0.17, "mean_absolute_difference_as_percent_of_the_mean_size": 11.2, "mean_absolute_difference_in_changes_between_members_as_percent_of_their_mean_size": null}, "rev-vdW-DF2 against r²SCAN+rVV10": {"on_each_member's_sign": {"agree": 2, "disagree": 0}, "on_each_pair's_order": {"agree": 0, "disagree": 0, "too_close_to_tell": 1}, "mean_difference": -0.065, "mean_absolute_difference_as_percent_of_the_mean_size": 4.3, "mean_absolute_difference_in_changes_between_members_as_percent_of_their_mean_size": null}, "RPBE against r²SCAN+rVV10": {"on_each_member's_sign": {"agree": 2, "disagree": 0}, "on_each_pair's_order": {"agree": 0, "disagree": 0, "too_close_to_tell": 1}, "mean_difference": 0.295, "mean_absolute_difference_as_percent_of_the_mean_size": 19.4, "mean_absolute_difference_in_changes_between_members_as_percent_of_their_mean_size": null}, "ωB97M-V on a cluster against r²SCAN+rVV10": {"on_each_member's_sign": {"agree": 2, "disagree": 0}, "on_each_pair's_order": {"agree": 0, "disagree": 0, "too_close_to_tell": 1}, "mean_difference": 0.215, "mean_absolute_difference_as_percent_of_the_mean_size": 14.1, "mean_absolute_difference_in_changes_between_members_as_percent_of_their_mean_size": null}}}, {"quantity": "the reaction energy, in eV", "methods_and_checks": [{"for": ["F₂", "HCl", "H₂O₂"], "about": "Plane-wave PAW DFT on slabs in VASP 6.6.1, with no zero-point terms. A learned potential proposed the structures, r²SCAN+rVV10 converged them, and any other method is a single point on those. Where 17 saddles from the same search were set against experiments, mostly for small molecules on silicon and metals, r²SCAN+rVV10's energy from the gas was off by 0.38 eV on average (70% of their mean size), and too low in 16. Against seven measured activation energies of eliminations from silanes, halodisilanes and germanes in the gas, r²SCAN+rVV10 with zero-point terms was off by 0.18 eV on average (8%), and missed our mark on the changes between like reactions (0.28 eV off, or about 100% of their mean size). On those molecules ωB97M-V (7%) and CCSD(T) (5%) met our marks. The highest step of one atom's removal didn't predict the measured activation energies of eight whole etches of Si and SiO₂, and missed our mark. Three of those, all by halogens or their atoms, had a stage for which no path to a stable product was found, and the other five were off by 0.8 eV on average (about 80%). These checks, and any counts of repeated searches, are from calculations in our DFT code, another code. The quickest 26 of 28 steps that were searched afresh in both codes had the same sort of outcome, though in one a search found only a part of the path. Their r²SCAN+rVV10 barriers and other energies differed by a mean 0.018 eV (under 2%), and by at most 0.05 eV but for two reaction energies (0.13 and 0.28 eV), whose searches probably found different products. The other 2 weren't compared. RPBE has no dispersion term, so can put a state that dispersion binds, as it does a large adsorbed molecule, far too high. The methods' agreement is therefore also counted without it."}, {"for": ["HF", "H₂O"], "about": "Plane-wave PAW DFT on slabs in VASP 6.6.1, with no zero-point terms. A learned potential proposed the structures, r²SCAN+rVV10 converged them, and any other method is a single point on those. Where 17 saddles from the same search were set against experiments, mostly for small molecules on silicon and metals, r²SCAN+rVV10's energy from the gas was off by 0.38 eV on average (70% of their mean size), and too low in 16. Against seven measured activation energies of eliminations from silanes, halodisilanes and germanes in the gas, r²SCAN+rVV10 with zero-point terms was off by 0.18 eV on average (8%), and missed our mark on the changes between like reactions (0.28 eV off, or about 100% of their mean size). On those molecules ωB97M-V (7%) and CCSD(T) (5%) met our marks. The highest step of one atom's removal didn't predict the measured activation energies of eight whole etches of Si and SiO₂, and missed our mark. Three of those, all by halogens or their atoms, had a stage for which no path to a stable product was found, and the other five were off by 0.8 eV on average (about 80%). These checks, and any counts of repeated searches, are from calculations in our DFT code, another code. The quickest 26 of 28 steps that were searched afresh in both codes had the same sort of outcome, though in one a search found only a part of the path. Their r²SCAN+rVV10 barriers and other energies differed by a mean 0.018 eV (under 2%), and by at most 0.05 eV but for two reaction energies (0.13 and 0.28 eV), whose searches probably found different products. The other 2 weren't compared. RPBE has no dispersion term, so can put a state that dispersion binds, as it does a large adsorbed molecule, far too high. The methods' agreement is therefore also counted without it. A value “on a cluster” is a hybrid's on the slab, corrected to the named method on a cluster that is cut from it, and so isn't independent of that hybrid's."}], "members": [{"member": "F₂", "note": "Its own record lists a doubt. A search for the etchant's first reaction there has a record of its own.", "r²SCAN+rVV10": -5.48, "HSE06-D3(BJ)": -5.18, "rev-vdW-DF2": -5.28, "RPBE": -4.68}, {"member": "HCl", "note": "Its own record lists a doubt. It's to the lowest product found. The first search's product gives +0.25 eV in r²SCAN+rVV10. ", "r²SCAN+rVV10": 0.19, "HSE06-D3(BJ)": 0.22, "rev-vdW-DF2": 0.2, "RPBE": 0.63}, {"member": "HF", "note": "Its own record lists a doubt. It's to the lowest product found. The path's own is +0.46 eV in r²SCAN+rVV10. ", "r²SCAN+rVV10": 0.27, "HSE06-D3(BJ)": 0.46, "rev-vdW-DF2": 0.32, "RPBE": 0.67}, {"member": "H₂O", "note": "Its own record lists a doubt. It's to the lowest product found. The path's own is +0.83 eV in r²SCAN+rVV10. ", "r²SCAN+rVV10": 0.74, "HSE06-D3(BJ)": 0.87, "rev-vdW-DF2": 0.76, "RPBE": 1.17}, {"member": "H₂O₂", "note": "Its own record lists a doubt. A search for the etchant's first reaction there has a record of its own.", "r²SCAN+rVV10": -2.82, "HSE06-D3(BJ)": -2.6, "rev-vdW-DF2": -2.68, "RPBE": -2.03}], "agreement": {"margin": 0.03, "all methods but RPBE": {"on_each_member's_sign": {"agree": 5, "disagree": 0}, "on_each_pair's_order": {"agree": 10, "disagree": 0}}, "all methods": {"on_each_member's_sign": {"agree": 5, "disagree": 0}, "on_each_pair's_order": {"agree": 10, "disagree": 0}}, "HSE06-D3(BJ) against r²SCAN+rVV10": {"on_each_member's_sign": {"agree": 5, "disagree": 0}, "on_each_pair's_order": {"agree": 10, "disagree": 0}, "mean_difference": 0.174, "mean_absolute_difference_as_percent_of_the_mean_size": 9.2, "mean_absolute_difference_in_changes_between_members_as_percent_of_their_mean_size": 4.1}, "rev-vdW-DF2 against r²SCAN+rVV10": {"on_each_member's_sign": {"agree": 5, "disagree": 0}, "on_each_pair's_order": {"agree": 10, "disagree": 0}, "mean_difference": 0.084, "mean_absolute_difference_as_percent_of_the_mean_size": 4.4, "mean_absolute_difference_in_changes_between_members_as_percent_of_their_mean_size": 3.2}, "RPBE against r²SCAN+rVV10": {"on_each_member's_sign": {"agree": 5, "disagree": 0}, "on_each_pair's_order": {"agree": 10, "disagree": 0}, "mean_difference": 0.572, "mean_absolute_difference_as_percent_of_the_mean_size": 30.1, "mean_absolute_difference_in_changes_between_members_as_percent_of_their_mean_size": 7.5}}}, {"quantity": "the adsorption energy, in eV", "methods_and_checks": [{"for": ["HCl", "H₂O₂"], "about": "Plane-wave PAW DFT on slabs in VASP 6.6.1, with no zero-point terms. A learned potential proposed the structures, r²SCAN+rVV10 converged them, and any other method is a single point on those. Where 17 saddles from the same search were set against experiments, mostly for small molecules on silicon and metals, r²SCAN+rVV10's energy from the gas was off by 0.38 eV on average (70% of their mean size), and too low in 16. Against seven measured activation energies of eliminations from silanes, halodisilanes and germanes in the gas, r²SCAN+rVV10 with zero-point terms was off by 0.18 eV on average (8%), and missed our mark on the changes between like reactions (0.28 eV off, or about 100% of their mean size). On those molecules ωB97M-V (7%) and CCSD(T) (5%) met our marks. The highest step of one atom's removal didn't predict the measured activation energies of eight whole etches of Si and SiO₂, and missed our mark. Three of those, all by halogens or their atoms, had a stage for which no path to a stable product was found, and the other five were off by 0.8 eV on average (about 80%). These checks, and any counts of repeated searches, are from calculations in our DFT code, another code. The quickest 26 of 28 steps that were searched afresh in both codes had the same sort of outcome, though in one a search found only a part of the path. Their r²SCAN+rVV10 barriers and other energies differed by a mean 0.018 eV (under 2%), and by at most 0.05 eV but for two reaction energies (0.13 and 0.28 eV), whose searches probably found different products. The other 2 weren't compared. RPBE has no dispersion term, so can put a state that dispersion binds, as it does a large adsorbed molecule, far too high. The methods' agreement is therefore also counted without it."}, {"for": ["HF", "H₂O"], "about": "Plane-wave PAW DFT on slabs in VASP 6.6.1, with no zero-point terms. A learned potential proposed the structures, r²SCAN+rVV10 converged them, and any other method is a single point on those. Where 17 saddles from the same search were set against experiments, mostly for small molecules on silicon and metals, r²SCAN+rVV10's energy from the gas was off by 0.38 eV on average (70% of their mean size), and too low in 16. Against seven measured activation energies of eliminations from silanes, halodisilanes and germanes in the gas, r²SCAN+rVV10 with zero-point terms was off by 0.18 eV on average (8%), and missed our mark on the changes between like reactions (0.28 eV off, or about 100% of their mean size). On those molecules ωB97M-V (7%) and CCSD(T) (5%) met our marks. The highest step of one atom's removal didn't predict the measured activation energies of eight whole etches of Si and SiO₂, and missed our mark. Three of those, all by halogens or their atoms, had a stage for which no path to a stable product was found, and the other five were off by 0.8 eV on average (about 80%). These checks, and any counts of repeated searches, are from calculations in our DFT code, another code. The quickest 26 of 28 steps that were searched afresh in both codes had the same sort of outcome, though in one a search found only a part of the path. Their r²SCAN+rVV10 barriers and other energies differed by a mean 0.018 eV (under 2%), and by at most 0.05 eV but for two reaction energies (0.13 and 0.28 eV), whose searches probably found different products. The other 2 weren't compared. RPBE has no dispersion term, so can put a state that dispersion binds, as it does a large adsorbed molecule, far too high. The methods' agreement is therefore also counted without it. A value “on a cluster” is a hybrid's on the slab, corrected to the named method on a cluster that is cut from it, and so isn't independent of that hybrid's."}], "members": [{"member": "HCl", "note": "Its own record lists a doubt.", "r²SCAN+rVV10": -0.2, "HSE06-D3(BJ)": -0.25, "rev-vdW-DF2": -0.21, "RPBE": 0.13}, {"member": "HF", "note": "Its own record lists a doubt.", "r²SCAN+rVV10": -0.23, "HSE06-D3(BJ)": -0.19, "rev-vdW-DF2": -0.2, "RPBE": 0.02, "ωB97M-V on a cluster": -0.18}, {"member": "H₂O", "note": "Its own record lists a doubt.", "r²SCAN+rVV10": -0.26, "HSE06-D3(BJ)": -0.24, "rev-vdW-DF2": -0.23, "RPBE": 0.08, "ωB97M-V on a cluster": -0.25}, {"member": "H₂O₂", "note": "Its own record lists a doubt. A search for the etchant's first reaction there has a record of its own.", "r²SCAN+rVV10": -0.33, "HSE06-D3(BJ)": -0.28, "rev-vdW-DF2": -0.3, "RPBE": 0.11}], "agreement": {"margin": 0.03, "all methods but RPBE and ωB97M-V on a cluster": {"on_each_member's_sign": {"agree": 4, "disagree": 0}, "on_each_pair's_order": {"agree": 2, "disagree": 0, "too_close_to_tell": 4}}, "all methods": {"on_each_member's_sign": {"agree": 0, "disagree": 3, "too_close_to_tell": 1}, "on_each_pair's_order": {"agree": 0, "disagree": 3, "too_close_to_tell": 3}}, "HSE06-D3(BJ) against r²SCAN+rVV10": {"on_each_member's_sign": {"agree": 4, "disagree": 0}, "on_each_pair's_order": {"agree": 2, "disagree": 0, "too_close_to_tell": 4}, "mean_difference": 0.015, "mean_absolute_difference_as_percent_of_the_mean_size": 15.7, "mean_absolute_difference_in_changes_between_members_as_percent_of_their_mean_size": 76.2}, "rev-vdW-DF2 against r²SCAN+rVV10": {"on_each_member's_sign": {"agree": 4, "disagree": 0}, "on_each_pair's_order": {"agree": 3, "disagree": 0, "too_close_to_tell": 3}, "mean_difference": 0.02, "mean_absolute_difference_as_percent_of_the_mean_size": 9.8, "mean_absolute_difference_in_changes_between_members_as_percent_of_their_mean_size": 28.6}, "RPBE against r²SCAN+rVV10": {"on_each_member's_sign": {"agree": 0, "disagree": 3, "too_close_to_tell": 1}, "on_each_pair's_order": {"agree": 1, "disagree": 1, "too_close_to_tell": 4}, "mean_difference": 0.34, "mean_absolute_difference_as_percent_of_the_mean_size": 133.3, "mean_absolute_difference_in_changes_between_members_as_percent_of_their_mean_size": 138.1}, "ωB97M-V on a cluster against r²SCAN+rVV10": {"on_each_member's_sign": {"agree": 2, "disagree": 0}, "on_each_pair's_order": {"agree": 0, "disagree": 0, "too_close_to_tell": 1}, "mean_difference": 0.03, "mean_absolute_difference_as_percent_of_the_mean_size": 12.2, "mean_absolute_difference_in_changes_between_members_as_percent_of_their_mean_size": null}}}]}